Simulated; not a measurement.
{"title": "Br* + H* → HBr(g), at the two atoms of one dimer (Si–Br and Si–H) on otherwise H-covered 3C-SiC(001)-2×1", "sort": "recombinative desorption", "process": "epitaxy on 3C-SiC from the vapour, or its doping, pretreatment or contamination", "equation": "Br* + H* → HBr(g)", "surface": "H-covered 3C-SiC(001)-2×1: rows of dimers, eight to a cell, on the face that ends in Si. Each dangling bond bears H, except at the reacting site. The site is the two atoms of one dimer (Si and Si), of which the first bears Br and the second H. In the equation, * marks a group on the surface.", "series": [{"series": "recombinative desorption, as the crystal changes (reaction: Br* + H* → HBr(g); face: (001)-2×1; cover of the other sites: H; site: the two atoms of one dimer)", "what_changes": "the crystal", "here": "3C-SiC, at the two atoms of one dimer (Si–Br and Si–H)"}, {"series": "recombinative desorption, as the reaction changes (crystal: 3C-SiC; face: (001)-2×1; cover of the other sites: H; site: the two atoms of one dimer)", "what_changes": "the reaction", "here": "Br* + H* → HBr(g), at the two atoms of one dimer (Si–Br and Si–H)"}], "method": {"slab": "The slab has 7 atomic layers, and was built at the bulk's r²SCAN+rVV10 lattice constants. Its lowest two layers are held, as is the underside's ending of H on dimers. The top's reconstruction and cover were chosen, and weren't tested against others. For this record DFT relaxed all but the 48 held atoms of the slab's 144 (Si₆₄C₄₈H₃₁Br), in a periodic cell of 12.31 by 12.31 Å at 90° (1.52 nm²) that is 25 Å high.", "dft": "Plane-wave PAW DFT in our DFT code, with a cutoff of 510 eV (around which the plane waves fade out), a 2×2 mesh of k-points shifted from Γ by 0.5 and 0.5 of a step, Gaussian smearing of 0.02 eV and a dipole correction. Each gas is one molecule in a box, at the same cutoff. Structures were converged on r²SCAN+rVV10's own forces, to 0.03 eV/Å unless a doubt says otherwise, by our optimiser, in which a learned potential only chooses the next point. Each energy is then a single point with a search for lower electronic states, magnetic ones included. The values in HSE06-D3(BJ), rev-vdW-DF2 and RPBE are such single points on r²SCAN+rVV10's structures, and not those methods' own minima or saddles. RPBE has no dispersion term, so can put a state that dispersion binds, as it does a large adsorbed molecule, far too high.", "search": "Paths were searched with the potential PET-MAD (PET-MAD-S 1.6, learned from r²SCAN without spin), with D3(BJ) added. From 3 choices of reacting atoms it relaxed 95 poses with the bonds half made, tried to climb from 3 of them to saddles, and drove the bonds from 10 other starts, and found 11 paths, repeats included. 3 of the lowest paths were then tried in DFT. The record gives one that runs downhill from the gas if there is one, and otherwise the lowest, preferring those without side reactions. A lower path, or another reaction altogether, may exist.", "zero_point_terms": "They are harmonic, from the vibrations of 10 atoms at and around the reacting bonds, with all the others held. Each is for r²SCAN+rVV10's own states, and needn't suit a method whose value is between others.", "warnings": "The optimiser's points go through the program's interface for dynamics, which can warn of a trajectory's energy whenever the search jumps to an unrelated structure. A real change of electronic state at a given structure shows against its single point, and is then listed as a doubt."}, "known_errors": ["This sort of step missed our check against measurements. Against 6 measured barriers to the desorption of H₂ from Si, Ge and diamond, and of HCl and HBr from Ge, with zero-point terms added and the lowest of our mechanisms for each, r²SCAN+rVV10 was off by 0.33 eV on average (15% of their mean size), and too high in 4. On the same structures the error was 0.34 eV (15%) in HSE06-D3(BJ), 0.43 eV (19%) in rev-vdW-DF2, 0.49 eV (21%) in RPBE. Of 8 differences over 0.3 eV between those cases, r²SCAN+rVV10 had the right sign in 8, and was off by 0.63 eV (39%) on average. Most of the references rest on desorption peaks with an assumed prefactor, and are uncertain by about 15%. The largest misses, on diamond, are each for one mechanism. ", "In 94 random steps of this kind, a second search with two to four times the tries found a path more than 0.1 eV lower, or one with no barrier, in 6, where barriers averaged 1.0 eV. Six slower ones hadn't ended, and neither search can find a mechanism that wasn't among its routes.", "On our structures, mostly of non-metals, VASP's single points repeated 133 of r²SCAN+rVV10's barriers to 0.008 eV on average (1% of their mean size), and 159 reaction energies to 0.012 eV (1%). A finer k-mesh moved such values by under 0.01 eV on average (under 1%), and by 0.17 eV at most.", "Energies are electronic ones, extrapolated to no smearing, with no zero-point, thermal or entropy terms and no spin–orbit coupling. They hold for this slab and coverage, and the slab's size wasn't varied for this case."], "reacting_bonds": {"site_and_mechanism": "the two groups join and leave", "bonds_to_form": ["Br144–H143"], "bonds_to_break": ["Si12–H143"], "bonds_free_to_break_or_stay": ["Si11–Br144"]}, "outcome": "No saddle was found. The atoms were dragged into the product's bonding, and fell out of it when they were let go. So as far as it was followed, the step needs only the rise to the products apart. The rest of the way to the gas wasn't calculated.", "values": [{"quantity": "rise with no saddle", "definition": "The energy of the products apart less that of the surface before the step. r²SCAN+rVV10 found no saddle on the way. The other methods didn't test for one.", "eV": {"r²SCAN+rVV10": 3.98, "HSE06-D3(BJ)": 4.16, "rev-vdW-DF2": 3.62, "RPBE": 3.13}, "agreement": "The slab's 3 methods with dispersion span 0.54 eV, or 14% of r²SCAN+rVV10's value.", "zero_point_term_to_add_eV": {"r²SCAN+rVV10": -0.13}}, {"quantity": "reaction energy", "definition": "The energy of the products apart less that of the surface before the step. It's negative where the step releases energy. The surface after is the lowest of 3 relaxed forms.", "eV": {"r²SCAN+rVV10": 3.98, "HSE06-D3(BJ)": 4.16, "rev-vdW-DF2": 3.62, "RPBE": 3.13}, "agreement": "The slab's 3 methods with dispersion agree on the sign, and span 0.54 eV, or 14% of r²SCAN+rVV10's value. RPBE, without dispersion, has the same sign as r²SCAN+rVV10.", "zero_point_term_to_add_eV": {"r²SCAN+rVV10": -0.13}}], "notes": ["HSE06-D3(BJ)'s values are less sure, since the program warned of the surface after the step (dispersion reference change)."], "states": {"about": "All of these are r²SCAN+rVV10's, unless a key names another method. An atom's number is its place in the cell, and a bonded neighbour is any atom within about 1.3 times the sum of the covalent radii, which at a saddle can be a mere contact. Energies count from the surface before the step, with any arriving gas far away. Stiff vibrations are the harmonic ones above 1300 cm⁻¹, of the atoms around the reacting bonds alone. Bader's charges are left out where their basins were doubtful, and on a slab with covalent bonds between like atoms, where their signs can mislead. Löwdin's are on another scale, and are too positive by the electrons that their orbitals miss, as their mean shows. A slab's gap and edges are those of the whole thin slab at its k-points, surface states and underside included, so they aren't the material's own. Those points omit Γ, so they can overstate even the slab's gap, and serve only to compare states. Where a molecule has no bound empty level, its LUMO is a state of its box. The dipole is the whole cell's, and is positive where its positive end is on top.", "in_order": [{"state": "the surface before the step", "is": "a minimum", "energy_eV": 0.0, "lengths_Å": {"Br144–H143": 3.76, "Si12–H143": 1.48, "Si11–Br144": 2.25}, "stiff_vibrations_per_cm": [2209], "bonded_neighbours_Å": {"Si11": "C23 1.88, C27 1.88, Br144 2.25, Si12 2.35", "Si12": "H143 1.48, C28 1.88, C24 1.88, Si11 2.35", "H143": "Si12 1.48", "Br144": "Si11 2.25"}, "loewdin_charges_e": {"Si11": 0.76, "Si12": 0.66, "H143": -0.07, "Br144": -0.19, "mean of all atoms": 0.04}, "gap_eV": {"r²SCAN+rVV10": 2.5, "HSE06-D3(BJ)": 3.04}, "band_edges_from_the_vacuum_eV": {"r²SCAN+rVV10": {"highest_filled": -5.64, "lowest_empty": -3.14}, "HSE06-D3(BJ)": {"highest_filled": -5.97, "lowest_empty": -2.93}}, "dipole_e_Å": 0.02}, {"state": "the path's start", "is": "a minimum", "energy_eV": 0.0, "lengths_Å": {"Br144–H143": 3.77, "Si12–H143": 1.48, "Si11–Br144": 2.25}}, {"state": "the path's end", "is": "no minimum, but the point to which the atoms were dragged", "energy_eV": 3.76, "lengths_Å": {"Br144–H143": 1.42, "Si12–H143": 3.55, "Si11–Br144": 4.29}}, {"state": "the surface after the step", "is": "a minimum", "bonded_neighbours_Å": {"Si11": "C23 1.83, C27 1.83, Si12 2.37", "Si12": "C28 1.99, C24 1.99, Si11 2.37"}, "loewdin_charges_e": {"Si11": 0.81, "Si12": 0.19, "mean of all atoms": 0.04}, "gap_eV": {"r²SCAN+rVV10": 1.06, "HSE06-D3(BJ)": 1.6}, "band_edges_from_the_vacuum_eV": {"r²SCAN+rVV10": {"highest_filled": -4.86, "lowest_empty": -3.8}, "HSE06-D3(BJ)": {"highest_filled": -5.12, "lowest_empty": -3.51}}, "dipole_e_Å": 0.03}, {"state": "the leaving gas", "is": "a molecule of HBr", "lengths_Å": {"Br144–H143": 1.42}, "stiff_vibrations_per_cm": [2638], "bonded_neighbours_Å": {"H143": "Br144 1.42", "Br144": "H143 1.42"}, "loewdin_charges_e": {"H143": 0.22, "Br144": -0.14, "mean of all atoms": 0.04}, "homo_lumo_gap_eV": {"r²SCAN+rVV10": 6.8, "HSE06-D3(BJ)": 7.31}}]}, "structures": {"about": "Positions in Å of the reacting groups and the atoms that hold them, with the vacuum along +z. The slab is periodic in its plane, so two bonded atoms may be printed a cell apart. The minima and saddles are r²SCAN+rVV10's.", "the path's start": "Si11 6.57 6.16 13.78; Si12 8.92 6.16 13.77; C23 6.17 4.61 12.79; C24 9.22 4.60 12.75; C27 6.17 7.70 12.79; C28 9.22 7.71 12.75; H143 9.59 6.16 15.09; Br144 5.92 6.16 15.93", "the surface after the step": "Si11 6.75 6.16 13.52; Si12 9.07 6.16 14.00; C23 6.16 4.60 12.76; C24 9.21 4.60 12.76; C27 6.16 7.71 12.76; C28 9.21 7.71 12.76"}, "run_times": ["relaxations with the learned potential PET-MAD and D3(BJ) (144 atoms): 33 s on 8 vCPUs (AMD EPYC).", "search for the step's paths with the learned potential PET-MAD and D3(BJ) (144 atoms): 2,186 s on 16 vCPUs (Intel Xeon).", "r²SCAN+rVV10 relaxation in our DFT code, with the learned potential PET-MAD choosing the steps, 4 runs (142 to 144 atoms): 65 to 164 s each on 16 vCPUs (AMD EPYC, Intel Xeon).", "r²SCAN+rVV10 single point in our DFT code, with a search for lower electronic states, 7 runs (142 to 144 atoms): 142 to 1,448 s each on 16 vCPUs (AMD EPYC, AMD EPYC 9755, Intel Xeon, Intel Xeon 6975P-C).", "r²SCAN+rVV10 search for saddles and their ends in our DFT code, with the learned potential PET-MAD choosing the steps (144 atoms): 15,467 s on 16 vCPUs (Intel Xeon).", "r²SCAN+rVV10 relaxation of a molecule in our DFT code, with the learned potential PET-MAD choosing the steps (2 atoms): 29 s on 8 vCPUs (Intel Xeon).", "r²SCAN+rVV10 single point of a molecule in our DFT code, with a search for lower electronic states (2 atoms): 32 s on 8 vCPUs (Intel Xeon).", "rev-vdW-DF2 single point of a molecule in our DFT code, with a search for lower electronic states (2 atoms): 34 s on 8 vCPUs (Intel Xeon).", "RPBE single point of a molecule in our DFT code, with a search for lower electronic states (2 atoms): 6 s on 8 vCPUs (AMD EPYC).", "HSE06-D3(BJ) single point of a molecule in our DFT code, with a search for lower electronic states (2 atoms): 33 s on 8 vCPUs (Intel Xeon).", "rev-vdW-DF2 single point in our DFT code, with a search for lower electronic states, 2 runs (142 to 144 atoms): 121 to 191 s each on 16 vCPUs (AMD EPYC 9755, Intel Xeon 6975P-C).", "RPBE single point in our DFT code, with a search for lower electronic states, 2 runs (142 to 144 atoms): 108 to 182 s each on 16 vCPUs (Intel Xeon).", "HSE06-D3(BJ) single point in our DFT code, with a search for lower electronic states, 2 runs (142 to 144 atoms): 20 to 21 s each on one H100.", "r²SCAN+rVV10 force constants by finite differences in our DFT code, 2 runs (142 to 144 atoms): 660 to 1,236 s each on 16 vCPUs (AMD EPYC, AMD EPYC 9755).", "r²SCAN+rVV10 force constants by finite differences in our DFT code (2 atoms): 55 s on 8 vCPUs (Intel Xeon)."]}